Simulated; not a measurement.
{"formula": "Sr3Pb2SnSe6", "space_group": "C2/m", "property": "orbital make-up of the electronic states", "method": {"name": "r²SCAN+rVV10, with Löwdin's projections of the states", "program": "our DFT code", "known_error": "In our tests on 61 crystals, our DFT code and VASP agreed within 0.05 eV on a centre and 1 point on a share nine times in ten, but another choice of orbitals often changes a share by 10 to 60% of itself, and typically moves a centre by 0.1 eV, or by 0.3 for an early metal's d and 0.7 for a metal's p."}, "notes": ["Our DFT code projects the states on free atoms' orbitals, made orthogonal by Löwdin's method, and our own script averages over energy, so counts and shares are approximate.", "A shell's centre is the mean energy of the middle 80% of its filled states, over all its element's atoms, and its marks are the means around their 10% and 90% points. Its count includes its share of the bonds, so a formally empty shell has one too.", "Energies are from the valence-band top, and states are counted down to −17 eV. A shell may have gaps between its marks, so its centre is a mean and needn't be a level. Weight in a distant band can pull a mark far out, and the centre too.", "The shares of the highest filled and the lowest empty state are means over any states that are degenerate with them. Those within 0.3 eV can differ, since a flatter band nearby can outweigh that state.", "The rest of the states lies in shells that aren't named, such as most elements' outer s, or in no orbital, as between the atoms. Most metals' empty p shells aren't projected on, so their neighbours' counts and shares take in part of that weight.", "The empty d shell of Sr is projected on for the shares, and not for the counts.", "The d shell of Sr is wide enough to take in part of the neighbours' states, so its weight in the filled states can be too high.", "These states are calculated without spin–orbit coupling, which would split Pb 6p, Se 4p and Sn 5p.", "The remaining notes are on the crystal's structure and ground state.", "Without spin–orbit coupling, the gap in r²SCAN+rVV10 of a compound of Pb, Bi or Po can be far wider than the real one, as it is in PbTe and Bi₂Te₃.", "With spin–orbit coupling a gap in r²SCAN+rVV10 is usually too narrow, so it needn't be nearer the real one than the gap without."], "structure": {"cell": {"a": 19.089, "b": 4.369, "c": 8.761, "beta": 103.52}, "sites": [["Sr", "2a", 0, 0, 0], ["Sr", "4i", 0.3331, 0, 0.6668], ["Pb", "4i", 0.3341, 0, 0.1678], ["Sn", "2c", 0, 0, 0.5], ["Se", "4i", 0.1651, 0, 0.5818], ["Se", "4i", 0.1665, 0, 0.0832], ["Se", "4i", 0.4997, 0, 0.7459]], "relaxed_in": "r²SCAN+rVV10", "starting_structure": "a calculated one from the Alexandria database"}, "values": {"filled_shells": {"Pb 6s": {"electrons_per_atom": 2.0, "centre_eV": -7.22, "lower_mark_eV": -9.0, "upper_mark_eV": -1.2}, "Pb 6p": {"electrons_per_atom": 1.6, "centre_eV": null, "lower_mark_eV": null, "upper_mark_eV": -2.0}, "Sn 5s": {"electrons_per_atom": 1.9, "centre_eV": -5.32, "lower_mark_eV": -7.6, "upper_mark_eV": -0.4}, "Sn 5p": {"electrons_per_atom": 1.6, "centre_eV": null, "lower_mark_eV": null, "upper_mark_eV": -2.1}, "Se 4p": {"electrons_per_atom": 5.0, "centre_eV": -2.08, "lower_mark_eV": -3.8, "upper_mark_eV": -0.9}}, "shares_within_0.3_eV_of_the_valence_band_top_percent": {"Se 4p": 64, "Sn 5s": 21, "Sr 4d": 8, "Pb 6s": 2, "Pb 6p": 1, "the rest": 3}, "shares_within_0.3_eV_of_the_conduction_band_bottom_percent": {"Pb 6p": 38, "Sn 5p": 23, "Se 4p": 6, "Sr 4d": 3, "the rest": 30}, "shares_of_the_highest_filled_state_percent": {"Se 4p": 72, "Sn 5s": 19, "Pb 6s": 5, "Sr 4d": 1, "the rest": 3}, "shares_of_the_lowest_empty_state_percent": {"Pb 6p": 38, "Sn 5p": 23, "Sr 4d": 2, "Se 4p": 1, "the rest": 36}}, "ground_state": {"method": "r²SCAN+rVV10", "program": "our DFT code", "energy_above_hull_meV_per_atom": 42, "magnetic_order": "none"}, "notes_on_the_results": {"notes": ["Part of Pb 6p lies far down, among the s bands, which pull its lower mark down to −11.7 eV, and can pull its centre too, which comes out at −3.77 eV, so neither is given as a value.", "Part of Sn 5p lies far down, among the s bands, which pull its lower mark down to −11.2 eV, and can pull its centre too, which comes out at −3.69 eV, so neither is given as a value."]}, "run_times": {"this_property": ["Our DFT code, r²SCAN+rVV10 single point with density of states, 2 runs (12 atoms, 108 k-points, 1,183-point k-mesh for the density of states): 45 to 89 s each on 16 vCPUs.", "Of these, the runs added for the analysis of the shells (methods run: r²SCAN+rVV10) used 12 vCPU-minutes.", "Of these, the runs added for the analysis of the band edges (methods run: r²SCAN+rVV10) used 24 vCPU-minutes.", "A calculation may also rest on runs that weren't added for it."]}}